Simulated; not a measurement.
{"formula": "Ga2TeSe2", "space_group": "I4_1md", "property": "Seebeck coefficient against doping and temperature", "of": {"carriers": "holes"}, "method": {"name": "Boltzmann equation at a constant relaxation time, on HSE06's bands with spin–orbit coupling, as our own script fitted them to its levels and r²SCAN's", "program": "The DFT code and BoltzTraP2 26.3.1"}, "notes": ["BoltzTraP2 interpolated the bands from 153 k-points that symmetry leaves distinct, and misses further points near the edges by about 1 meV.", "Each mass is that of one parabolic band with as many holes and the same conductivity or Seebeck coefficient.", "The values without an axis are for grains of all orientations side by side.", "While one sign of carrier conducts, the coefficient depends on how the relaxation time changes with energy, and not on its length. The second set of values has scattering in proportion to the density of states, which in doped crystals missed measurements by more, nearly always falling short, and sometimes had the wrong sign.", "Doping only moves the Fermi level in the static crystal's bands, which is crude at 10²¹ per cm³. Phonon drag and polarons are left out, and whether the crystal can be so doped or so heated isn't calculated.", "The remaining notes are on the crystal's structure and ground state.", "The gap in r²SCAN+rVV10 is typically 20 to 30% too narrow, by our tests.", "With spin–orbit coupling a gap in r²SCAN+rVV10 is usually too narrow, so it needn't be nearer the real one than the gap without."], "caution": "Some of these results are doubtful; see the notes after them.", "values": {"net_doping_per_cm3": [1e+18, 1e+19, 1e+20, 1e+21], "seebeck_coefficient_microvolt_per_K": {"300 K": [415, 227, 96, 57], "600 K": [557, 363, 196, 98], "900 K": [653, 456, 271, 127]}, "seebeck_coefficient_with_scattering_by_density_of_states_microvolt_per_K": {"300 K": [337, 150, 16, -20], "600 K": [451, 255, 81, -10], "900 K": [532, 335, 148, 15]}, "seebeck_coefficient_by_axis_microvolt_per_K": {"a": {"300 K": [408, 220, 85, 54], "600 K": [542, 348, 181, 96], "900 K": [641, 444, 260, 126]}, "c": {"300 K": [450, 263, 132, 62], "600 K": [607, 412, 237, 101], "900 K": [686, 489, 298, 127]}}, "conductivity_over_relaxation_time_1e18_per_ohm_m_s": {"300 K": [0.044, 0.41, 2.7, 14], "600 K": [0.026, 0.26, 2.1, 13], "900 K": [0.017, 0.17, 1.6, 11]}, "conductivity_over_relaxation_time_by_axis_1e18_per_ohm_m_s": {"a": {"300 K": [0.055, 0.51, 3.2, 13], "600 K": [0.031, 0.3, 2.4, 12], "900 K": [0.019, 0.19, 1.7, 11]}, "c": {"300 K": [0.021, 0.2, 1.9, 16], "600 K": [0.018, 0.18, 1.7, 13], "900 K": [0.014, 0.14, 1.4, 11]}}, "fermi_level_below_the_valence_band_top_eV": {"300 K": [-0.06, 0.0, 0.1, 0.27], "600 K": [-0.2, -0.08, 0.05, 0.24], "900 K": [-0.39, -0.21, -0.02, 0.2]}, "conductivity_mass_in_electron_masses": {"300 K": [0.65, 0.69, 1.0, 2.0], "600 K": [1.1, 1.1, 1.3, 2.2], "900 K": [1.6, 1.6, 1.8, 2.6]}, "seebeck_mass_in_electron_masses": {"300 K": [0.54, 0.56, 0.74, 1.9], "600 K": [0.82, 0.84, 1.0, 1.7], "900 K": [1.2, 1.2, 1.2, 1.6]}, "highest_power_factor_over_relaxation_time_1e10_W_per_m_K2_s": {"300 K": 4.6, "600 K": 12, "900 K": 18}, "doping_at_that_power_factor_per_cm3": {"300 K": 1e+21, "600 K": 8e+20, "900 K": 7e+20}, "seebeck_coefficient_at_that_power_factor_microvolt_per_K": {"300 K": 57, "600 K": 105, "900 K": 148}, "with_a_coefficient_of_at_least_100_microvolt_per_K": {"highest_power_factor_over_relaxation_time_1e10_W_per_m_K2_s": {"300 K": 2.5}, "doping_at_that_power_factor_per_cm3": {"300 K": 4e+19}, "seebeck_coefficient_at_that_power_factor_microvolt_per_K": {"300 K": 134}}, "gap_of_these_bands_eV": 2.33}, "structure": {"cell": {"a": 7.279, "c": 10.672}, "sites": [["Ga", "8b", 0, 0.2252, 0], ["Te", "4a", 0, 0, 0.5994], ["Se", "8b", 0, 0.2497, 0.2256]], "relaxed_in": "r²SCAN+rVV10", "starting_structure": "a calculated one from the Materials Project"}, "ground_state": {"method": "r²SCAN+rVV10", "program": "dft", "energy_above_hull_meV_per_atom": 0, "magnetic_order": "none"}, "notes_on_the_results": {"notes": ["The bands are r²SCAN's, corrected by a fit to HSE06's own levels at 35 k-points. Near the edges the fit misses a point that is left out of it by about 6 meV, on average.", "The bands have a gap of 2.33 eV, against a gap of 1.88 eV in r²SCAN with spin–orbit coupling.", "Within 0.3 eV of their top, the valence bands have maxima at Γ (one valley) and at Γ (one valley, 0.19 eV lower).", "The highest power factor is sought among the dopings of 10¹⁷ to 10²¹ per cm³ that give the coefficient the carriers' own sign, and leave the Fermi level within 0.5 eV of the gap. At 300 K it is still rising at one of those limits. At 300 K its coefficient is under 100 μV/K in size, so the carriers' own conduction of heat would leave a poor thermoelectric."], "on_the_method": {"known_error": "In our only tests with gaps over 1 eV in r²SCAN, on three oxides and TiCoSb, whose gaps reach 2.2 eV, it fell short of all 14 measured coefficients, typically by a third."}}, "run_times": {"this_property": ["r²SCAN single point, 2 runs (10 atoms): 11 s (75 k-points) and 16 s (5×5×5 k-mesh) on 4 vCPUs (Intel Xeon 6975P-C).", "r²SCAN single point with band energies, 2 runs (10 atoms, 75 k-points): 20 s (bands at 18 k-points) and 23 s (bands at 43 k-points) on 4 vCPUs (Intel Xeon 6975P-C).", "r²SCAN+SOC single point with band energies, 5 runs (10 atoms, 75 k-points): from 16 s (bands at 4 k-points) to 61 s (bands at 87 k-points) on 16 vCPUs (AMD EPYC), summing to 3.0 min.", "Gaussian-process model of a hybrid's correction to the bands, 3 runs: 2 s each on 4 vCPUs (AMD EPYC), summing to 6 s.", "HSE06+SOC single point with band energies, 2 runs (10 atoms, 16 k-points, light settings): 5.3 min (bands at 12 k-points) and 7.8 min (bands at 18 k-points) on 16 vCPUs (AMD EPYC).", "BoltzTraP2, band interpolation and Boltzmann transport (10 atoms, 14 bands, 153 irreducible k-points): 6 s on 4 vCPUs (AMD EPYC).", "BoltzTraP2, band interpolation and search for valleys (10 atoms, 14 bands, 153 irreducible k-points): 3 s on 4 vCPUs (AMD EPYC).", "Together these used 4.4 vCPU-hours."]}}